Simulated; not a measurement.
{"formula": "Ba8As5O", "space_group": "I-4", "property": "magnetic ground state among collinear orders", "method": {"name": "r²SCAN+rVV10", "program": "dft", "known_error": "On metals with no moment on V to Ni or in an f shell in our tests, it told rightly whether a magnet has a net moment or is an antiferromagnet in 4 of 7, gave moments to 7 of 18 that have no magnetic order, and made weak magnets' moments several times too large. Its competing phases and elements may have used any of our builds. Put on one zero, their energies agreed within 0.13 meV per atom in nine of ten, but about one magnetic run in fifty ended in another state."}, "structure": {"cell": {"a": 9.659, "c": 10.015}, "sites": [["Ba", "8g", 0.0555, 0.2163, 0.2991], ["Ba", "8g", 0.0774, 0.3164, 0.9297], ["As", "2a", 0, 0, 0], ["As", "8g", 0.1288, 0.2524, 0.6171], ["O", "2c", 0, 0.5, 0.25]], "relaxed_in": "r²SCAN+rVV10", "starting_structure": "a calculated one from the Alexandria database"}, "values": {"magnetic_order": "none", "kind_of_order_is_decided_in_this_method": true, "net_moment_μB_per_formula_unit": 0.0}, "ground_state": {"method": "r²SCAN+rVV10", "program": "dft", "energy_above_hull_meV_per_atom": 115}, "notes_on_the_results": {"notes": ["No moments survive from a start with parallel spins.", "The ground state's Fermi level lies about 0.3 eV below a gap of about 1.1 eV, with 1 hole between them for every 14 atoms."]}}